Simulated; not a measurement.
{"formula": "C12H10Cl2NNaO5", "space_group": "P-1", "property": "Bader charges", "method": {"name": "r²SCAN+rVV10, with Bader's analysis of the density", "program": "our DFT code", "known_error": "In our tests on over 100 crystals, our DFT code's and VASP's mean charges of an element differed by 0.01 e in the median, and by about 0.3 e at most, in perchlorates, where our DFT code's match a calculation with all the electrons."}, "notes": ["Sites are numbered by element in the order of the structure's list, and are given only where an element's atoms differ by 0.05 e or more.", "A Bader charge is not an oxidation state: in a salt it's usually smaller, and in an alloy it also counts how the atoms share the space.", "Our own script averages the atoms' charges, and gives any maximum of the density on a bond between two like atoms of a non-metal or metalloid to those atoms.", "The remaining notes are on the crystal's structure and ground state.", "The gap in r²SCAN+rVV10 is typically 20 to 30% too narrow, by our tests."], "structure": {"cell": {"a": 4.877, "b": 8.141, "c": 16.332, "alpha": 87.16, "beta": 83.53, "gamma": 90.41}, "sites": [["Na", "2i", 0.2082, 0.0337, 0.2433], ["C", "2i", -0.0095, 0.4412, 0.6941], ["C", "2i", 0.0397, 0.9166, 0.923], ["C", "2i", 0.0511, 0.5054, 0.1636], ["C", "2i", 0.0609, 0.9319, 0.5798], ["C", "2i", 0.1084, 0.5165, 0.3866], ["C", "2i", 0.1547, 0.3857, 0.8503], ["C", "2i", 0.1669, 0.9416, 0.0639], ["C", "2i", 0.1659, 0.9382, 0.4282], ["C", "2i", 0.1862, 0.8656, 0.988], ["C", "2i", 0.1959, 0.3284, 0.706], ["C", "2i", 0.2083, 0.8783, 0.5081], ["C", "2i", 0.2779, 0.3011, 0.7841], ["O", "2i", 0.0603, 0.8569, 0.8533], ["O", "2i", 0.0961, 0.8816, 0.6517], ["O", "2i", 0.3011, 0.9026, 0.1219], ["O", "2i", 0.2964, 0.8943, 0.3632], ["O", "2i", 0.4734, 0.7506, 0.747], ["N", "2i", 0.1263, 0.4812, 0.2399], ["H", "2i", -0.0017, 0.4108, 0.5658], ["H", "2i", 0.0711, 0.386, 0.4031], ["H", "2i", 0.1594, 0.434, 0.1165], ["H", "2i", 0.2165, 0.3655, 0.9114], ["H", "2i", 0.3294, 0.541, 0.3841], ["H", "2i", 0.2831, 0.3972, 0.2483], ["H", "2i", 0.2926, 0.2632, 0.6543], ["H", "2i", 0.3371, 0.7694, 0.7948], ["H", "2i", 0.3746, 0.7828, 0.6996], ["H", "2i", 0.4385, 0.2146, 0.7949], ["Cl", "2i", 0.41, 0.701, 0.9739], ["Cl", "2i", 0.4662, 0.7347, 0.5191]], "relaxed_in": "r²SCAN+rVV10", "starting_structure": "a measured one from the Crystallography Open Database"}, "values": {"mean_charges_e": {"Na": 0.89, "C": 0.4, "O": -1.24, "N": -1.38, "H": 0.25, "Cl": -0.28}, "charges_of_unlike_sites_e": {"C1": 0.49, "C2": 0.91, "C3": 0.49, "C4": 0.9, "C5": -0.01, "C6": 0.04, "C7": 0.96, "C8": 0.95, "C9": 0.02, "C10": 0.0, "C11": 0.02, "C12": -0.03, "O1": -1.24, "O2": -1.24, "O3": -1.23, "O4": -1.22, "O5": -1.28, "H1": 0.06, "H2": 0.07, "H3": 0.13, "H4": 0.11, "H5": 0.07, "H6": 0.55, "H7": 0.14, "H8": 0.64, "H9": 0.64, "H10": 0.12}, "mean_basin_volumes_Å3": {"Na": 8.8, "C": 9.1, "O": 17.4, "N": 13.3, "H": 4.6, "Cl": 28.2}}, "ground_state": {"method": "r²SCAN+rVV10", "program": "our DFT code", "energy_above_hull_meV_per_atom": 269, "magnetic_order": "none"}, "notes_on_the_results": {"notes": ["The remaining notes are on the crystal's structure and ground state.", "Its volume ends 7% smaller than in the measured structure from which it began. The calculation leaves out thermal and zero-point expansion."]}, "run_times": {"this_property": ["Our DFT code, r²SCAN+rVV10 single point with Bader charges (62 atoms, 64 k-points): 48 s on 16 vCPUs (AMD EPYC)."]}}